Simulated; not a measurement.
{"formula": "Cu2ZnSiSe2S2", "space_group": "C2", "property": "point defect", "of": {"defect": "Se vacancy"}, "method": {"name": "r²SCAN supercell at one k-point, searched from several starting structures in PBEsol, corrected for its size, and set against HSE06's band edges", "program": "VASP 6.6.1, with our DFT code for the band edges and the permittivity, and pydefect 0.10.1 for the correction", "known_error": "Seven anion vacancies' levels were 0.6 eV from measured ones on average; formation energies were 0.5 eV off for Schottky and Frenkel pairs, nearly all in halides, and a like calculation of neutral oxygen vacancies was 0.8 eV off."}, "notes": ["Charges from +2 to −4 were calculated, in a supercell of 48 atoms whose images lie 10.1 Å apart. There, at one mean-value k-point, away from Γ, VASP relaxed 22 defect structures with PBEsol, and then, with r²SCAN, the best at each charge that the defect held. A relaxation stops, often at its first step in the second functional, once it is predicted to gain under 4 meV more in the first or 8 meV in the second, and that gain is counted. One that runs out of steps may have up to 50 meV left. The size correction (after Kumagai and Oba) uses a static permittivity of 9.2 to 10.2 by axis.", "The remaining notes are on the crystal's structure and ground state.", "r²SCAN puts Cu's and Ag's filled d levels too high, so such a compound's gap is typically 0.6 to 1.1 eV too narrow, and can close."], "caution": "Some of these results are doubtful; see the notes after them.", "values": {"host_band_gap_eV": 2.06, "stable_charges": [2, 0, -1, -2], "transition_levels": [{"charges": "+2/0", "above_valence_band_eV": 0.29, "below_conduction_band_eV": 1.76}, {"charges": "0/-1", "above_valence_band_eV": 1.16, "below_conduction_band_eV": 0.9}, {"charges": "-1/-2", "above_valence_band_eV": 1.7, "below_conduction_band_eV": 0.36}], "formation_energy_with_fermi_level_at_valence_band_top_eV": {"+2": 1.67, "+1": 2.4, "0": 2.26, "-1": 3.42, "-2": 5.12, "-3": 7.99}, "formation_energy_with_fermi_level_in_mid_gap_eV": 2.26, "growth_for_these_energies": {"favours_the_defect": "most", "chemical_potentials_from_elements_at_0_K_eV": {"Se": -0.62}, "in_equilibrium_with": ["the phases into which the crystal would decompose, in its place", "solid Cu₄Si from our own calculations", "solid Cu₃SiSe₄ from OQMD", "solid SiSe₂ (structure by analogy)"]}, "unpaired_electrons": {"+2": 0, "0": 0, "-1": 1, "-2": 0}, "capture_of_a_carrier": {"charge_before": -1, "captures": "hole", "zero_phonon_line_eV": 1.16, "relaxation_energy_eV": 0.19, "mean_phonon_energy_meV": 29, "huang_rhys_factor": null, "classical_barrier_to_nonradiative_capture_eV": 1.24, "emission_peak_if_radiative_eV": 0.97, "emission_width_at_300_K_eV": 0.24}}, "structure": {"cell": {"a": 12.006, "b": 5.363, "c": 5.373, "beta": 116.04}, "sites": [["Cu", "4c", 0.2502, 0, 0.2811], ["Zn", "2a", 0, 0.4911, 0], ["Si", "2b", 0, 0.0148, 0.5], ["Se", "4c", 0.1277, 0.7682, 0.8631], ["S", "4c", 0.1204, 0.2381, 0.3859]], "relaxed_in": "r²SCAN", "starting_structure": "a calculated one from the Open Quantum Materials Database"}, "ground_state": {"method": "r²SCAN", "program": "our DFT code", "energy_above_hull_meV_per_atom": 10, "magnetic_order": "none"}, "notes_on_the_results": {"notes": ["Aligned by the mean electrostatic potential, HSE06's valence-band top lies 0.66 eV below r²SCAN's, and its conduction-band bottom 0.15 eV above r²SCAN's, whose gap is 1.25 eV with the supercell's settings. Unless it is said below, a deep level stays put while those edges move, so its depth changes by that edge's shift.", "The level (+2/0) takes more than one electron at once (negative U), and there the charge +1 lies 0.44 eV higher.", "At a charge of +2, its nearest Si (at first 2.30 Å away) moves about 0.9 Å outwards, its 2 nearest Cu (at first 2.42 Å away) move about 0.55 Å outwards, and its nearest Zn (at first 2.47 Å away) moves about 0.55 Å outwards. At a charge of 0, one Cu atom nearby moves 1.1 Å towards the site, and then has 1 Cu at 2.46 Å, 2 S at 2.47 to 2.87 Å, 1 Si at 2.67 Å, 1 Zn at 2.71 Å and 1 Se at 2.71 Å, while one other Cu atom moves 1.1 Å towards the site. At a charge of −1, with one unpaired electron and 57% of the atoms' spin on two Cu, one Zn and one Si, one Cu atom nearby moves 1.5 Å towards the site, and then has 1 Si at 2.37 Å, 1 Cu at 2.44 Å, 1 S at 2.45 Å and 1 Zn at 2.52 Å, while one other Cu atom moves 1.1 Å towards the site. At a charge of −2, one Cu atom nearby moves 1.6 Å towards the site, and then has 1 Cu at 2.35 Å, 1 S at 2.37 Å, 1 Si at 2.40 Å and 1 Zn at 2.43 Å, while one other Cu atom moves 1.5 Å towards the site.", "These energies put the crystal 10 meV per atom above its competing phases of other formulas, which is within the functional's error, so it is taken as level with them, which narrows the chemical potentials' range or fixes them.", "At a charge of −1 the defect can capture a hole from the valence-band top, which frees 1.16 eV. The atoms then move, by 5.3 amu^½ Å in mass-weighted distance, and give 0.19 eV to phonons, so the emission peaks at 0.97 eV. Of that relaxation, 0.05 eV is the correction for the cell's size, mostly for the ions' polarisation beyond it. The motion and its forces are only those within the cell. By the forces that set off that motion, the phonons' mean energy is 29 meV, and so the Huang–Rhys factor is 6.6. That makes the band 0.17 eV wide at half its height in the cold, and 0.24 eV at 300 K. The two states' parabolas cross 1.2 eV up, which is the classical barrier to capture without light. Any error in HSE06's gap passes into these energies. Stiff modes rule the phonons' mean energy, and far softer ones the atoms' motion, so that Huang–Rhys factor can't be trusted. In our tests in GaN, this method's emission peaks were 0.15 to 0.9 eV too low.", "That near the valence-band top, and at so high a charge, (+2/0) may not lie in the gap at all, given the error of the correction for the cell's size.", "With the Fermi level at the valence-band top, the formation energy is 10.60 eV at a charge of −4. By these runs that charge is never stable, and in a larger cell the defect may not keep it.", "The size correction reaches 2.1 eV, so the energy at a charge of −3 is less sure. The level (+2/0) lies inside r²SCAN's own valence band, and would leave the gap if it moved with that edge to HSE06's. Only the nearest neighbours are listed, so longer bonds may be left out."]}, "run_times": {"this_property": ["Our DFT code, r²SCAN single point (8 atoms, 60 k-points): 18 s on 4 vCPUs (AMD EPYC 7R13).", "Our DFT code, HSE06 single point with band energies (8 atoms, 5×5×5 k-mesh, bands at 2 k-points): 68 s on 16 vCPUs (AMD EPYC).", "Our DFT code, r²SCAN single point with band energies (8 atoms, 128 k-points, bands at 4 k-points): 18 s on 4 vCPUs (Intel Xeon 6975P-C).", "Our DFT code, r²SCAN DFPT Γ-point phonons, permittivity and Born charges with their ground state (8 atoms, 128 k-points, further k-points of its own for the field's response): 6 s on one H100 GPU.", "pydefect, finite-size charge corrections, 25 runs: 2 to 3 s each on 4 vCPUs, summing to 58 s.", "Its runs, timed or not, include those on the perfect crystal, and any on an element, but not those behind its hull of competing phases."]}}